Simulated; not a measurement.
{"formula": "C7H6CuMo2N4O7", "space_group": "P-1", "property": "orbital make-up of the electronic states", "method": {"name": "r²SCAN+rVV10, with Löwdin's projections of the states", "program": "our DFT code", "known_error": "In our tests on 61 crystals, our DFT code and VASP agreed within 0.05 eV on a centre and 1 point on a share nine times in ten, but another choice of orbitals often changes a share by 10 to 60% of itself, and typically moves a centre by 0.1 eV, or by 0.3 for an early metal's d and 0.7 for a metal's p."}, "notes": ["Our DFT code projects the states on free atoms' orbitals, made orthogonal by Löwdin's method, and our own script averages over energy, so counts and shares are approximate.", "A shell's centre is the mean energy of the middle 80% of its filled states, over all its element's atoms, and its marks are the means around their 10% and 90% points. Its count includes its share of the bonds, so a formally empty shell has one too.", "What a shell has below the lowest energy that is counted, as in the 2s bands of N, O and F, is left out, so its count can be short.", "Energies are from the valence-band top, and states are counted down to −12 eV. A shell may have gaps between its marks, so its centre is a mean and needn't be a level. Weight in a distant band can pull a mark far out, and the centre too.", "The shares of the highest filled and the lowest empty state are means over any states that are degenerate with them. Those within 0.3 eV can differ, since a flatter band nearby can outweigh that state.", "The rest of the states lies in shells that aren't named, such as most elements' outer s, or in no orbital, as between the atoms. Most metals' empty p shells aren't projected on, so their neighbours' counts and shares take in part of that weight.", "The remaining notes are on the crystal's structure and ground state.", "r²SCAN binds monovalent Cu in oxides too weakly against divalent Cu and the metal, by about 0.1 eV for each Cu atom in our test against measurement. So it makes Cu₂O unstable against CuO and Cu, though the real one is stable.", "Without a U, the gap in r²SCAN+rVV10 of a compound with moments on an open d shell can be several times too narrow.", "r²SCAN+rVV10 can choose the wrong magnetic order, or give one to a crystal that really has none."], "structure": {"cell": {"a": 5.088, "b": 9.415, "c": 12.194, "alpha": 110.54, "beta": 94.09, "gamma": 90.74}, "sites": [["Cu", "2i", 0.2483, 0.0719, 0.1193], ["Mo", "2i", 0.1728, 0.0662, 0.7229], ["Mo", "2i", 0.3713, 0.1177, 0.4395], ["C", "2i", 0.0361, 0.6557, 0.7192], ["C", "2i", 0.0667, 0.5007, 0.6646], ["C", "2i", 0.1963, 0.7355, 0.0229], ["C", "2i", 0.2744, 0.5477, 0.2335], ["C", "2i", 0.306, 0.3926, 0.182], ["C", "2i", 0.3114, 0.6096, 0.9486], ["C", "2i", 0.4958, 0.3281, 0.0991], ["O", "2i", 0.0436, 0.1605, 0.4126], ["O", "2i", 0.0543, -0.0029, 0.8297], ["O", "2i", 0.1227, 0.8777, 0.3373], ["O", "2i", 0.3148, 0.2409, 0.8062], ["O", "2i", 0.3398, 0.0447, 0.5685], ["O", "2i", 0.4883, 0.9265, 0.7078], ["O", "2i", 0.485, 0.7069, 0.4841], ["N", "2i", 0.0913, 0.5949, 0.3092], ["N", "2i", 0.1516, 0.2926, 0.2077], ["N", "2i", 0.3136, 0.8637, 0.0194], ["N", "2i", 0.4991, 0.175, 0.055], ["H", "2i", 0.0354, 0.7421, 0.077], ["H", "2i", 0.0832, 0.716, 0.3442], ["H", "2i", 0.1642, 0.738, 0.7037], ["H", "2i", 0.2137, 0.4527, 0.603], ["H", "2i", 0.2662, 0.4907, 0.9303], ["H", "2i", 0.3942, 0.6338, 0.2174]], "relaxed_in": "r²SCAN+rVV10", "starting_structure": "a measured one from the Crystallography Open Database"}, "values": {"filled_shells": {"Cu 3d": {"electrons_per_atom": 9.2, "centre_eV": -2.11, "lower_mark_eV": -4.4, "upper_mark_eV": -0.5}, "Mo 4d": {"electrons_per_atom": 3.4, "centre_eV": -4.26, "lower_mark_eV": -5.8, "upper_mark_eV": -2.6}, "C 2p": {"electrons_per_atom": 2.5, "centre_eV": -5.36, "lower_mark_eV": -9.4, "upper_mark_eV": -1.1}, "O 2p": {"electrons_per_atom": 4.8, "centre_eV": -2.61, "lower_mark_eV": -5.2, "upper_mark_eV": -0.9}, "N 2p": {"electrons_per_atom": 3.2, "centre_eV": -5.28, "lower_mark_eV": -9.5, "upper_mark_eV": -1.3}, "H 1s": {"electrons_per_atom": 0.6, "centre_eV": -6.7, "lower_mark_eV": -9.7, "upper_mark_eV": -4.2}}, "shares_within_0.3_eV_of_the_valence_band_top_percent": {"Cu 3d": 34, "N 2p": 27, "O 2p": 19, "C 2p": 6, "Mo 4d": 2, "H 1s": 1, "the rest": 12}, "shares_within_0.3_eV_of_the_conduction_band_bottom_percent": {"N 2p": 38, "C 2p": 27, "Cu 3d": 22, "O 2p": 3, "Mo 4d": 3, "the rest": 7}, "shares_of_the_highest_filled_state_percent": {"Cu 3d": 33, "N 2p": 26, "O 2p": 21, "C 2p": 5, "Mo 4d": 2, "H 1s": 1, "the rest": 12}, "shares_of_the_lowest_empty_state_percent": {"N 2p": 50, "C 2p": 38, "Cu 3d": 6, "O 2p": 2, "Mo 4d": 1, "the rest": 4}}, "ground_state": {"method": "r²SCAN+rVV10", "program": "our DFT code", "energy_above_hull_meV_per_atom": 199, "magnetic_order": "antiferromagnetic"}, "notes_on_the_results": {"notes": ["The remaining notes are on the crystal's structure and ground state.", "Its volume ends 7% smaller than in the measured structure from which it began. The calculation leaves out thermal and zero-point expansion."]}, "run_times": {"this_property": ["Our DFT code, r²SCAN+rVV10 single point with density of states (54 atoms, 45 k-points, 385-point k-mesh for the density of states, spin-polarised): 13 min on 16 vCPUs (AMD EPYC)."]}}